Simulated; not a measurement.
{"formula": "AgIr5S8", "space_group": "F-43m", "property": "magnetic ground state among collinear orders", "method": {"name": "r²SCAN", "program": "dft", "known_error": "On metals with no moment on V to Ni or in an f shell in our tests, it told rightly whether a magnet has a net moment or is an antiferromagnet in 4 of 7, gave moments to 7 of 18 that have no magnetic order, and made weak magnets' moments several times too large. Its competing phases and elements may have used any of our builds. Put on one zero, their energies agreed within 0.13 meV per atom in nine of ten, but about one magnetic run in fifty ended in another state."}, "notes": ["The moments are spins alone, and a site's is that within a sphere whose radius is about 0.4 of its atom's shortest bond.", "A label such as Ir1 counts that element's sites, in the structure's order.", "The values with spin–orbit coupling rest on a further run, with no atom moved and the spins started along c. All the others leave it out.", "The polarisation is averaged over about 0.1 eV.", "The magnetic orders were compared without spin–orbit coupling, which is strong on Ir, and can change which is lowest.", "r²SCAN can give a metal moments that are too large, or that the real one lacks, and can choose the wrong order."], "caution": "Some of these results are doubtful; see the notes after them.", "structure": {"cell": {"a": 9.994}, "sites": [["Ag", "4a", 0, 0, 0], ["Ir", "4c", 0.25, 0.25, 0.25], ["Ir", "16e", 0.6263, 0.6263, 0.6263], ["S", "16e", 0.3855, 0.3855, 0.3855], ["S", "16e", 0.8594, 0.8594, 0.8594]], "relaxed_in": "r²SCAN", "starting_structure": "a calculated one from the Alexandria database"}, "values": {"magnetic_order": "ferromagnetic", "kind_of_order_is_decided_in_this_method": true, "net_moment_μB_per_formula_unit": 2.0, "magnetisation_T": 0.093, "site_moments_μB": {"Ir1": 0.79, "Ir2": 0.06, "S1": 0.05}, "spin_polarisation_at_fermi_level_percent": 100, "whole_band_gap_of_the_insulating_spin_eV": 0.36, "with_spin_orbit": {"sizes_of_spin_moments_μB": {"Ir": {"from": 0.05, "to": 0.73}}, "net_spin_moment_μB_per_formula_unit": 1.83}, "without_it_on_the_same_k_points": {"sizes_of_spin_moments_μB": {"Ir": {"from": 0.06, "to": 0.78}}, "net_spin_moment_μB_per_formula_unit": 2.0}, "list_of_orders": [{"order": "parallel spins", "energy_meV_per_magnetic_atom": 0}, {"order": "spins opposed in 1/4 of the Ir1–Ir1 pairs at 7.07 Å", "energy_meV_per_magnetic_atom": 6.8}, {"order": "spins opposed in 2/3 of the Ir1–Ir1 pairs at 7.07 Å", "energy_meV_per_magnetic_atom": 8.1}, {"order": "spins opposed in half of the Ir1–Ir1 pairs at 7.07 Å", "energy_meV_per_magnetic_atom": 39}]}, "ground_state": {"method": "r²SCAN", "program": "dft", "energy_above_hull_meV_per_atom": 104}, "notes_on_the_results": {"notes": ["By their coarse meshes of k-points, the list's energies can be several meV off.", "This is the lowest state found from nine collinear starts. The list's distances and energies, per magnetic atom, are from rougher runs with fewer k-points, on the structure relaxed from parallel spins. An order that turns over less often, as with two layers up and two down, or unevenly, as with one spin in four, lies closer to parallel spins, at +6.8 meV per magnetic atom in the rougher runs, but isn't counted as the best other state. The list leaves out the state without moments, which lies at +121. The atoms that count as magnetic here are 1/5 of the Ir.", "The Ir ions lie on a symmetry axis and, by a rough count from the net moment, may have their d level partly filled. Uniform strains that split it led to no clearly lower state, but no run started from a Jahn–Teller distortion that alternates from ion to ion. So r²SCAN could have missed a gap that needs such a distortion, or an order of the orbitals or charges.", "It is a half-metal, with its gap in the minority spin."]}}